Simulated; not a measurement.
{"formula": "CaH2", "space_group": "Pnma", "property": "elastic stiffness", "method": {"name": "r²SCAN, from the stresses under strains of about 1% with the atoms relaxed, at 0 K", "program": "our DFT code", "known_error": "In our tests of r²SCAN on semiconductors and insulators without moments, the bulk modulus was typically 6% from the measured one (167 crystals), and the shear modulus 4%, mostly too high (57)."}, "notes": ["The constants are the independent ones, in Voigt's notation, with x along a and y in the plane of a and b.", "The first three moduli are a polycrystal's, as Hill's means of Reuss's and Voigt's bounds, and they give the sound speeds and the Debye temperature. The hydrostatic bulk modulus is a single crystal's, in the limit of zero pressure. The minimum conductivity is Cahill's estimate of what vibrations alone would carry in the same solid fully disordered, at high temperature, and isn't the crystal's.", "An elastically stable crystal can still have unstable vibrations.", "The remaining notes are on the crystal's structure and ground state.", "The gap in r²SCAN is typically 20 to 30% too narrow, by our tests."], "caution": "The crystal's structure or ground state is in some doubt; see the notes after the results.", "structure": {"cell": {"a": 5.888, "b": 3.555, "c": 6.759}, "sites": [["Ca", "4c", 0.2392, 0.25, 0.1111], ["H", "4c", 0.3557, 0.25, 0.4278], ["H", "4c", 0.4737, 0.25, 0.8238]], "relaxed_in": "r²SCAN", "starting_structure": "a measured one from the Crystallography Open Database"}, "values": {"bulk_modulus_GPa": 48.9, "shear_modulus_GPa": 35.4, "young_modulus_GPa": 85.6, "poisson_ratio": 0.21, "elastically_stable": true, "elastic_constants_GPa": {"C11": 93.2, "C12": 19.3, "C13": 23.1, "C22": 99.7, "C23": 30.5, "C33": 103, "C44": 29.3, "C55": 38.6, "C66": 35.9}, "density_g_per_cm3": 1.98, "hydrostatic_bulk_modulus_GPa": 48.7, "bulk_modulus_bounds_GPa": [48.7, 49.0], "shear_modulus_bounds_GPa": [35.2, 35.6], "universal_anisotropy_index": 0.06, "bulk_over_shear_modulus": 1.38, "young_moduli_along_x_y_z_GPa": [86.3, 88.9, 90.0], "linear_compressibilities_along_x_y_z_per_TPa": [7.86, 6.68, 5.99], "longitudinal_sound_speed_km_per_s": 6.97, "transverse_sound_speed_km_per_s": 4.23, "mean_sound_speed_km_per_s": 4.68, "debye_temperature_K": 612, "minimum_lattice_thermal_conductivity_W_per_m_K": 1.7}, "measured": ["Measured: density 1.9 g/cm³ (orthorhombic, calculated from unit cell).", "Measured: density 1.9 g/cm³ (distorted PbCl2 type)."], "ground_state": {"method": "r²SCAN", "program": "our DFT code", "energy_above_hull_meV_per_atom": 0, "magnetic_order": "none"}, "notes_on_the_results": {"notes": ["The remaining notes are on the crystal's structure and ground state.", "Only estimates put some other structures of this formula higher, so one may still be lower. They rest partly on a stored DFT result in VASP's r²SCAN, shifted by a fit to the scale of our DFT code's r²SCAN, and partly on a structure that a learned potential relaxed, and DFT didn't."]}, "run_times": {"this_property": ["Our DFT code, r²SCAN relaxation in a fixed cell for the elastic constants, 7 runs (12 atoms, 144 k-points): from 5 s (1 step) to 10 s (4 steps) on 16 vCPUs (AMD EPYC), summing to 52 s."]}}